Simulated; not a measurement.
{"formula": "Ti8FeAu3", "space_group": "P4/mmm", "property": "Mössbauer parameters", "of": {"nucleus": "197Au"}, "method": {"name": "r²SCAN", "program": "dft", "known_error": "Those of linear gold(I) were 11 to 38% too small, and those of square-planar gold(III) up to 1.9 mm/s off, most of all where the measured one is near zero."}, "notes": ["Spin–orbit coupling is left out, which can move the gradients at and beside Au. In our tests it moved some heavy elements' by next to nothing, and Bi's in Bi₂Se₃ by over half.", "The line was fitted to shifts from −1.47 to +2.45 mm/s, so one outside that range may be further off.", "The remaining notes are on the crystal's structure and ground state.", "r²SCAN puts the magnetic metals Cr, Fe and Co too low in energy beside many of their compounds, so one that has been made can seem unstable, most of all where that element is among its competing phases."], "values": {"sites": {"Au1": {"isomer_shift_mm_per_s": null, "quadrupole_splitting_mm_per_s": -1.84, "Vzz_1e21_V_per_m2": -17.3, "asymmetry": 0, "Vzz_axis": "along c"}, "Au2": {"isomer_shift_mm_per_s": null, "quadrupole_splitting_mm_per_s": -1.79, "Vzz_1e21_V_per_m2": -16.9, "asymmetry": 0, "Vzz_axis": "along c"}}}, "structure": {"cell": {"a": 2.983, "c": 21.893}, "sites": [["Ti", "2g", 0, 0, 0.1521], ["Ti", "2g", 0, 0, 0.3273], ["Ti", "2h", 0.5, 0.5, 0.0667], ["Ti", "2h", 0.5, 0.5, 0.4124], ["Fe", "1a", 0, 0, 0], ["Au", "1b", 0, 0, 0.5], ["Au", "2h", 0.5, 0.5, 0.2402]], "relaxed_in": "r²SCAN", "starting_structure": "a guess, made by putting other elements into a structure that a learned potential had relaxed, and scaling its cell"}, "ground_state": {"method": "r²SCAN", "program": "dft", "energy_above_hull_meV_per_atom": 75, "magnetic_order": "none"}, "notes_on_the_results": {"notes": ["The parameters are for atoms at rest. Velocities are for the γ ray of 77.3 keV. The splitting has the sign of eQVzz, for the ground level's tabulated quadrupole moment Q of +547 mb (Stone, IAEA, INDC(NDS)-0833, 2021). A site's number counts its element's sites in the structure's order.", "At Au1 the isomer shift comes out as +4.86 mm/s.", "At Au2 the isomer shift comes out as +4.97 mm/s.", "By Löwdin's projections in the DFT code, Au1's d orbitals hold 9.60 electrons, and dxy + dx²−y² − (dxz + dyz)/2 − dz² is 0.00, with z along the axis of Vzz; Au2's d orbitals hold 9.60 electrons, and dxy + dx²−y² − (dxz + dyz)/2 − dz² is 0.00, with z along the axis of Vzz. These counts move charge from anions to cations, so they compare only between sites with like neighbours, and to about 0.03 electron. A positive imbalance makes Vzz more positive, but uneven p orbitals, which aren't counted, often outweigh it.", "The isomer shift is against a source in Pt, from the density at the nucleus by a straight line that is fitted to the measured shifts of 12 sites. It misses those by nearly a fifth of their range, so the shift isn't given as a value."]}, "run_times": {"this_property": ["r²SCAN single point with electric field gradients (12 atoms, 900 k-points): 65 s on 4 vCPUs (Intel Xeon).", "r²SCAN single point with electric field gradients on a coarser k-mesh as a check (12 atoms, 576 k-points): 36 s on 4 vCPUs (Intel Xeon).", "r²SCAN single point (12 atoms, 576 k-points): 48 s on 4 vCPUs (AMD EPYC).", "Together these used 9.9 vCPU-minutes."]}}